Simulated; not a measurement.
{"formula": "AgCuAlF6", "space_group": "C2/c", "property": "magnetic ordering temperature, exchange couplings and magnons", "method": {"name": "r²SCAN+U (U = 3 eV on Cu) fit to collinear orders' energies, with a classical Monte Carlo", "program": "The DFT code and UppASD 6.0.2", "known_error": "Our tests had too few crystals with such spins to give its error."}, "notes": ["These values belong to the calculated collinear order, which may well not be the real one, and another order would have others.", "The couplings are from the energies of collinear orders, with the relaxed crystal held. 15 runs were made, in cells of up to 36 atoms. The k-meshes have 24 to 48 points.", "The Curie–Weiss temperature is much rougher than an ordering temperature, and can have the wrong sign where couplings compete.", "With the same couplings, quantum spins S would have mean-field and Curie–Weiss temperatures (S + 1)/S times as large as these classical ones.", "With a U the couplings and magnons may still be too strong. Classical spins order too low, which can hide that in the temperature.", "The remaining notes are on the crystal's structure and ground state.", "In our tests on five chlorides and bromides, the gap in r²SCAN with a U was up to 1.5 eV too narrow. We have tested no fluoride, whose gap may be several eV too narrow.", "r²SCAN+U can choose the wrong magnetic order, or give one to a crystal that really has none.", "Where Cu is beyond divalent, the gap and the moments can be false: r²SCAN with a U gave both to LaCuO₃, whose films are paramagnetic metals (Wang et al., arXiv:2504.07369, 2025).", "With a U, an order of the d orbitals can distort a crystal far more than it really does."], "caution": "Some of these results are doubtful; see the notes after them.", "values": {"neel_temperature_K": null}, "structure": {"cell": {"a": 5.06, "b": 9.031, "c": 10.303, "beta": 90.49}, "sites": [["Ag", "4a", 0, 0, 0], ["Cu", "4e", 0, 0.329, 0.25], ["Al", "4e", 0, 0.6631, 0.25], ["F", "8f", 0.1384, 0.4819, 0.6526], ["F", "8f", 0.1763, 0.1932, 0.656], ["F", "8f", 0.2169, 0.1781, 0.1439]], "relaxed_in": "r²SCAN+U (U = 3 eV on Cu)", "starting_structure": "a calculated one from the Alexandria database"}, "ground_state": {"method": "r²SCAN+U", "program": "dft", "energy_above_hull_meV_per_atom": 43, "magnetic_order": "antiferromagnetic", "kind_of_order_is_decided_in_this_method": false}, "notes_on_the_results": {"notes": ["Without a U, this fit gave KCuF₃ five times its measured temperature, so with spins on Cu none of the figures below is given as a value.", "They are fitted to E = −Σ J e·e over pairs of unit vectors, so a positive J favours parallel spins. There are 6 couplings, out to 7.8 Å, which take in those of longer bonds. The fit misses the energies by 0.00 meV per spin, where those energies span 0.24 meV per spin. The spins are Cu 1.0 μB, by the orders' net moments. One of the orders lies 0.06 meV per spin below the calculated order.", "The chief couplings in meV, each with the first atom's number of such neighbours and how their spins lie: Cu–Cu −0.08 (2 at 5.06 Å, parallel), +0.02 (4 at 5.18 Å, parallel), −0.03 (2 at 5.89 Å, opposed), −0.01 (2 at 5.93 Å, opposed), −0.01 (2 at 6.01 Å, opposed), −0.02 (2 at 7.83 Å, opposed).", "All of one atom's couplings add up to: Cu +0.06 meV. In such a sum each counts as positive where it favours this order. In the model, parallel spins lie 0.13 meV per spin above this order, with the structure held.", "Cooled in UppASD, the model ends in a spiral or canted state, 0.07 meV per spin below this order. That gain is 71.7% of the cooled state's energy. In that state the Cu–Cu pairs at 5.06 Å that are parallel in this order have a mean cosine of −0.90, and the Cu–Cu pairs at 5.18 Å that are parallel in this order have a mean cosine of +0.22.", "In a classical Monte Carlo (UppASD) the cooled state orders at 0.38 K, against 0.80 K in mean field. That state isn't the collinear order that was calculated. The Curie–Weiss temperature is −0.74 K for these classical spins.", "The remaining notes are on the crystal's structure and ground state.", "The crystal's relaxation began in space group P-31c with 18 atoms in the primitive cell, and didn't keep that symmetry.", "The magnetic order is undecided, since the lowest states are too close to rank with confidence.", "The gap depends on the order: in r²SCAN+U and on the same k-points, another state, with a net moment of 1.0 μB per formula unit, has a gap that is 0.06 eV narrower."]}, "run_times": {"this_property": ["r²SCAN+U single point, 2 runs (18 atoms, 48 k-points, spin-polarised): 19 to 27 s each on 4 vCPUs (AMD EPYC).", "r²SCAN+U single point, 13 runs (36 atoms, 24 k-points, spin-polarised): 14 to 23 s each on 16 vCPUs (AMD EPYC), summing to 3.9 min.", "UppASD, classical Heisenberg Monte Carlo temperature scan with the model's ground state (2 spins and 14 couplings per cell, supercells of some thousands of spins): 36 s on 16 vCPUs (Intel Xeon).", "Together these used 75 vCPU-minutes."]}}